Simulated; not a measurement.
{"formula": "Zr11Rh4In9", "space_group": "Cmmm", "property": "orbital make-up of the electronic states", "method": {"name": "r²SCAN, with Löwdin's projections of the states", "program": "our DFT code", "known_error": "In our tests on 61 crystals, our DFT code and VASP agreed within 0.05 eV on a centre and 1 point on a share nine times in ten, but another choice of orbitals often changes a share by 10 to 60% of itself, and typically moves a centre by 0.1 eV, or by 0.3 for an early metal's d and 0.7 for a metal's p."}, "notes": ["Our DFT code projects the states on free atoms' orbitals, made orthogonal by Löwdin's method, and our own script averages over energy, so counts and shares are approximate.", "A shell's centre is the mean energy of the middle 80% of its filled states, over all its element's atoms, and its marks are the means around their 10% and 90% points. Its count includes its share of the bonds, so a formally empty shell has one too.", "Energies are from the Fermi level, and states are counted down to −12 eV, or −17 for Zr 4d, In 5s and In 5p. A shell may have gaps between its marks, so its centre is a mean and needn't be a level. Weight in a distant band can pull a mark far out, and the centre too.", "Densities of states are of both spins, and are converged to about 5%, except beside narrow peaks and in dips. Those at the Fermi level are averaged over about 0.1 eV, so beside a steep edge they take in its tail.", "The rest of the states lies in shells that aren't named, such as most elements' outer s, or in no orbital, as between the atoms. Most metals' empty p shells aren't projected on, so their neighbours' counts and shares take in part of that weight.", "These states are calculated without spin–orbit coupling, which would split In 5p."], "caution": "The crystal's structure or ground state is in some doubt; see the notes after the results.", "values": {"filled_shells": {"Zr 4d": {"electrons_per_atom": 3.0, "centre_eV": -2.12, "lower_mark_eV": -5.0, "upper_mark_eV": -0.4}, "Rh 4d": {"electrons_per_atom": 8.3, "centre_eV": -3.2, "lower_mark_eV": -4.2, "upper_mark_eV": -1.7}, "In 5s": {"electrons_per_atom": 1.1, "centre_eV": -6.3, "lower_mark_eV": -8.2, "upper_mark_eV": -2.9}, "In 5p": {"electrons_per_atom": 2.3, "centre_eV": -2.82, "lower_mark_eV": -6.1, "upper_mark_eV": -0.9}}, "states_at_the_fermi_level_per_eV_per_atom": 0.47, "mean_states_per_eV_per_atom_in_ranges_from_the_fermi_level": {"−1.5 to 0 eV": 0.63, "−0.3 to 0 eV": 0.53, "0 to 0.3 eV": 0.51, "0 to 1.5 eV": 0.78}, "shares_at_the_fermi_level_percent": {"Zr 4d": 65, "In 5p": 14, "Rh 4d": 11, "In 5s": 2, "the rest": 8}, "states_at_the_fermi_level_per_eV_per_atom_of_its_element": {"Zr 4d": 0.67, "Rh 4d": 0.31, "In 5s": 0.024, "In 5p": 0.18}}, "structure": {"cell": {"a": 14.079, "b": 20.944, "c": 3.381}, "sites": [["Zr", "2a", 0, 0, 0], ["Zr", "4g", 0.3152, 0, 0], ["Zr", "4i", 0, 0.1529, 0], ["Zr", "4i", 0, 0.3757, 0], ["Zr", "8p", 0.2411, 0.1738, 0], ["Rh", "8q", 0.1532, 0.397, 0.5], ["In", "2c", 0.5, 0, 0.5], ["In", "8q", 0.1043, 0.2603, 0.5], ["In", "8q", 0.1462, 0.0718, 0.5]], "relaxed_in": "r²SCAN", "starting_structure": "a calculated one from the Alexandria database"}, "ground_state": {"method": "r²SCAN", "program": "our DFT code", "energy_above_hull_meV_per_atom": 28, "magnetic_order": "ferromagnetic", "kind_of_order_is_decided_in_this_method": false}, "notes_on_the_results": {"notes": ["Within 1.5 eV of the Fermi level the density of states, per eV and atom and averaged over about 0.1 eV, is highest (1.23) at +1.20 eV. Within 1.5 eV of the Fermi level it is lowest (0.47) at the Fermi level.", "The remaining notes are on the crystal's structure and ground state.", "The magnetic order is undecided, since a rougher run with opposed spins, which are slight within the atomic spheres, ended near or below parallel spins and wasn't followed up. DFT often gives a metal weak moments that the real one lacks, so this one's may not be real."]}, "run_times": {"this_property": ["Our DFT code, r²SCAN single point with density of states (24 atoms, 99 k-points, 684-point k-mesh for the density of states, spin-polarised): 4.9 min on 16 vCPUs (Intel Xeon)."]}}